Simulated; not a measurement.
{"property": "binding of a point defect to a dislocation", "host": "AlAs", "host_structure": "zinc-blende", "dislocation": "perfect 60° dislocation", "burgers_vector": "1/2⟨110⟩, 4.02 Å long", "line": "⟨110⟩", "glide_plane": "{111}", "core": "Al core", "form": "glide set, with a 5/7 ring and a single period (rings as seen along the line)", "defect": "Sn in place of Al", "series": ["Substitutes for Al, and its vacancy, at the perfect 60° dislocation (Al core) in AlAs, by defect", "Sn in place of Al at the dislocations of AlAs, by dislocation"], "definition": "The defect's energy in the perfect crystal less that at its best place found at the core, each over the same cell without it, so that a positive value means attraction. The defect is defined by the atoms added and removed, and may take any shape. The main value has the Fermi level at the middle of each method's own gap, and on each side the charge that HSE06 makes stable there, among those found. The cores' own bands keep their filling.", "cell": "A periodic cell of 576 atoms, 16.1 Å long along the line, has two straight dislocations of opposite sign. Each lies 20 Å from the nearest other, and the cell was strained to cancel its mean stress, except along the line. They were begun undissociated, and the cell is too small for widely split partials. The two cores are chemically unlike, and can carry opposite charges, which shifts each one's electrostatic potential. One dislocation takes the defect.", "method": "Plane-wave PAW DFT in our DFT code, at 0 K, with no vibrations or spin–orbit coupling. Every run has a cutoff of 330 eV (the middle of its fade, and below the program's default for many elements), with our DFT code's larger frozen core for As, and Gaussian smearing of 0.01 eV. r²SCAN relaxed the structures, at its own lattice. The values in HSE06 and a dielectric-dependent r²SCAN hybrid (12.1% exact exchange, which is 1/ε∞ in r²SCAN) are single points on those. Each supercell's energy follows our DFT code's search for lower electronic states, magnetic ones included. The reference is a perfect supercell of 576 atoms with the same length along the line. Forces are under 0.02 eV/Å, at the k-point (¼, ¼, ¼). Charged cells have Kumagai and Oba's correction, with r²SCAN's static permittivity (a mean of 10.3), and the two cells are aligned by the potential at the atoms farthest from the cores. A charge counts only where our own test finds its carriers bound to the defect, and not spread through the cell or along a core. A carrier that only a hybrid's own relaxation would trap is missed.", "search": "At the core the learned potential PET-MAD made 56 relaxations, from unlike sites and from random leaps. At each charge of the main search another learned potential relaxed 34 starts. DFT relaxed 26 structures: the lowest of those and some sites picked for their strain or bonding, and at other charges its own lowest and some with a bond opened. The perfect crystal was searched likewise, with 7 in DFT.", "known_errors": "This kind of calculation missed its small check against measurements. In Si, r²SCAN binds neutral O 44% and neutral B 90% more strongly than measured, and neutral Au 53% more weakly, though measurements average over sites. A weaker check of sites, mostly against images of nitride alloys, passed with 9 of 10: in eight cases in GaN, AlN and diamond (four from one experiment) r²SCAN puts the solute on the observed side of the core, as its size alone would, and in GaN it picks the dislocation that gathers more Al, but not the one that gathers more Mg. Binding energies in other hosts, and the charge levels, are unchecked. In 15 repeats, a cell with 1.8 times the atoms changed r²SCAN's binding by 0.025 eV (3%) on average, and by up to 0.08 eV (20%) for a charged dopant in GaAs. In 5, a longer line changed it by 0.016 eV (1%) on average. In 29 random cases, two searches from different seeds, one twice as wide and neither with exchanges of atoms, gave main values within 0.05 eV in 25. For a vacancy and an interstitial in SiC they differed by 0.6 and 0.7 eV (19 and 66%). In 6 cases the energy at some charge differed by over 0.1 eV, so the other charges and the levels are less sure. On 67 bindings in 14 semiconductors, r²SCAN in VASP differed by 0.024 eV (2%) on average, and at most by 0.18 eV (43%), for Cu in InP. That leaves out five in which VASP ended in another spin state, and those in which it gave no value. In 58 tests of r²SCAN, PBEsol and RPBE on small cells, these settings gave forces within 0.5% of those at 600 eV with the default cores.", "charge": {"at_the_core": 0, "in_the_perfect_crystal": 1}, "binding_energy_eV": {"r²SCAN": 1.08, "HSE06": 0.89, "dielectric-dependent r²SCAN hybrid": 1.04}, "agreement": "All find attraction. They span 0.19 eV, or 19% of their mean size.", "by_charge": {"+1": {"r²SCAN at the core": "2 As + 2 Al at 2.59–3.03 Å, 0.0 μB", "r²SCAN in the perfect crystal": "4 As at 2.60 Å, 0.0 μB", "binding_eV": {"r²SCAN": 0.6, "HSE06": 0.5}}, "0": {"r²SCAN at the core": "2 As + 2 Al at 2.59–2.90 Å, 1.0 μB", "r²SCAN in the perfect crystal": "4 As at 2.67–2.68 Å, 1.0 μB", "binding_eV": {"r²SCAN": 2.0, "HSE06": 1.97}}, "−1": {"r²SCAN at the core": "2 As + 2 Al at 2.60–2.81 Å, 0.0 μB", "r²SCAN in the perfect crystal": "3 As + 3 Al at 2.62–3.12 Å, 0.0 μB, and metastable, as freeing carriers to a band gains 0.22 eV"}, "−2": {"r²SCAN at the core": "2 As + 2 Al at 2.60–2.79 Å, 1.0 μB, but not stable while the clean core is neutral, so the core itself may hold these carriers", "r²SCAN in the perfect crystal": "not calculated"}, "−3": {"r²SCAN at the core": "2 As + 2 Al at 2.60–2.79 Å, 0.0 μB, but not stable while the clean core is neutral, so the core itself may hold these carriers", "r²SCAN in the perfect crystal": "not calculated"}}, "charge_levels": {"about": "Transitions between the charges that count, in eV above the perfect crystal's valence edge, so with no shallow, hydrogen-like ones. HSE06 has only the charges that r²SCAN makes stable, or nearly so, in or near its gap, at the core or in the crystal. The core's are given only within the window in which the clean core stays neutral, as judged by the clean array's bands and by opening or forming a bond to trap two carriers, with like trials of one.", "r²SCAN": {"crystal's_gap": 1.81, "in_the_perfect_crystal": "none found", "window": [0.4, 1.21], "at_the_core": {"0/−1": 0.91}, "binding_eV_with_the_Fermi_level_at_the_window's_ends": [0.6, 1.69]}, "HSE06": {"crystal's_gap": 2.09, "in_the_perfect_crystal": "none found", "window": [0.43, 1.48], "at_the_core": {"+1/0": 0.65, "0/−1": 1.08}, "binding_eV_with_the_Fermi_level_at_the_window's_ends": [0.5, 1.72]}}, "by_place": {"about": "r²SCAN's binding at each unlike place that it relaxed, with the charge +1 there and in the perfect crystal.", "columns": ["x from the core's middle (Å)", "y", "the clean site's volume (% over the crystal's)", "nearest atoms", "binding (eV)"], "rows": [[0.1, 0.9, 18.6, "2 As + 2 Al at 2.59–3.03 Å", 0.6], [2.1, 0.8, 0.7, "3 As + 1 Al at 2.60–2.67 Å", 0.44], [-9.5, -9.4, 0.1, "4 As at 2.60–2.61 Å", 0.04, "between the dislocations"], [-1.6, 4.0, -6.5, "4 As at 2.56–2.62 Å", -0.32]]}, "structures_in_r²SCAN": {"about": "Of the main states. Atoms are given in Å from the guest, with z along the line, and at the core y normal to {111}. The crystal's nearest neighbours are 2.46 Å apart. A Löwdin charge depends on its basis, and suits only a comparison of the two places.", "clean_core": {"period_ang": 4.02, "in_8.03_ang_of_line": {"rings_of_3_4_5_or_7_atoms": {"5": 2, "7": 6}, "atoms_without_their_four_usual_neighbours": {"Al bonded to 1 Al and 2 As": 2, "Al bonded to 1 Al and 3 As": 2}}, "shortest_and_longest_bonds_ang": {"Al–As": [2.38, 2.64], "Al–Al": [2.53, 2.53]}, "least_and_greatest_bond_angle_deg": [92, 141]}, "at_the_core": {"ang_from_the_core's_middle": 0.9, "side": "the extra half-plane's (compressed)", "clean_site's_Voronoi_volume_percent_over_the_crystal's": 18.6, "clean_site's_neighbours": {"Al": 1, "As": 2}, "electron's_potential_energy_at_the_clean_site_over_the_far_atoms'_eV": -0.04, "nearest_atoms": "2 As + 2 Al at 2.59–2.90 Å", "ang_off_its_site": 0.86, "host_atoms_that_moved_over_0.3_bonds": 0, "Lowdin_charge_e": 0.2, "moment_added_to_the_cell_muB": 1.0, "guest's_Hirshfeld_moment_muB": 0.17, "atoms": ["Sn 0.00 0.00 0.00", "As -2.24 -1.19 0.57", "As -0.54 2.54 0.01", "Al 2.32 -0.09 1.39", "Al -0.17 0.10 -2.89", "Al 2.39 -0.12 -2.48", "As 3.34 -1.22 -0.54", "Al 1.76 3.21 -0.20", "Al -3.40 -0.35 -1.51", "Al -1.46 -3.56 0.91", "As 2.79 2.27 1.76", "Al -1.64 3.18 -2.03", "Al -1.67 3.15 2.07", "As -2.12 -1.18 -3.44", "Al -3.35 -0.27 2.55", "As 2.81 2.27 -2.22", "As -0.04 -4.21 -1.02"]}, "in_the_perfect_crystal": {"nearest_atoms": "4 As at 2.60 Å", "ang_off_its_site": 0.0, "host_atoms_that_moved_over_0.3_bonds": 0, "Lowdin_charge_e": 0.52, "moment_added_to_the_cell_muB": 0.0, "charge_correction_eV": 0.07, "atoms": ["Sn 0.00 0.00 0.00", "As 1.23 -0.87 -2.12", "As 1.23 -0.87 2.12", "As -2.45 -0.87 0.00", "As 0.00 2.60 0.00", "Al -0.02 0.02 -4.07", "Al -0.02 0.02 4.07", "Al -1.19 3.31 -2.05", "Al 3.54 0.02 -2.02", "Al -3.52 0.02 -2.05", "Al -3.52 0.02 2.05", "Al 3.54 0.02 2.02", "Al -1.19 3.31 2.05", "Al 1.17 -3.34 2.02", "Al 1.17 -3.34 -2.02", "Al -2.33 -3.34 0.00", "Al 2.38 3.31 0.00"]}}, "run_times": ["r²SCAN relaxation of the host alone in the dipole's cell, with a search for lower electronic states, in our DFT code (576 atoms): 31 s on one H100.", "a search of a defect's sites and shapes, with the learned potential PET-MAD, 2 runs (576 atoms): 227 to 373 s each on 16 vCPUs (AMD EPYC, AMD EPYC 9755).", "r²SCAN relaxation of the defect in the dipole's cell, with a search for lower electronic states, in our DFT code, 26 runs (576 atoms): 32 to 97 s each on one H100.", "relaxations with a learned potential, and not DFT, 8 runs (576 atoms): 4 to 11 s each on one shared H100.", "r²SCAN relaxation of the host after the guest has left, in the dipole's cell, with a search for lower electronic states, in our DFT code, 7 runs (576 atoms): 34 to 39 s each on one H100.", "HSE06 single point of the defect in the dipole's cell, with a search for lower electronic states, in our DFT code, 5 runs (576 atoms): 50 to 60 s each on one H100.", "HSE06 single point of the host alone in the dipole's cell, with a search for lower electronic states, in our DFT code (576 atoms): 49 s on one H100.", "r²SCAN relaxation of carriers that the clean core traps, in the dipole's cell, with a search for lower electronic states, in our DFT code, 6 runs (576 atoms): 59 to 169 s each on one H100.", "HSE06 single point of carriers that the clean core traps, in the dipole's cell, with a search for lower electronic states, in our DFT code, 3 runs (576 atoms): 52 to 53 s each on one H100.", "dielectric-dependent r²SCAN hybrid single point of the defect in the dipole's cell, with a search for lower electronic states, in our DFT code (576 atoms): 72 s on one H100.", "dielectric-dependent r²SCAN hybrid single point of the host alone in the dipole's cell, with a search for lower electronic states, in our DFT code (576 atoms): 70 s on one H100.", "r²SCAN relaxation of the host alone in the perfect supercell, with a search for lower electronic states, in our DFT code (576 atoms): 24 s on one H100.", "r²SCAN relaxation of the defect in the perfect supercell, with a search for lower electronic states, in our DFT code, 7 runs (576 atoms): 28 to 77 s each on one H100.", "HSE06 single point of the defect in the perfect supercell, with a search for lower electronic states, in our DFT code, 3 runs (576 atoms): 49 to 55 s each on one H100.", "HSE06 single point of the host alone in the perfect supercell, with a search for lower electronic states, in our DFT code (576 atoms): 50 s on one H100.", "dielectric-dependent r²SCAN hybrid single point of the defect in the perfect supercell, with a search for lower electronic states, in our DFT code (576 atoms): 70 s on one H100.", "dielectric-dependent r²SCAN hybrid single point of the host alone in the perfect supercell, with a search for lower electronic states, in our DFT code (576 atoms): 72 s on one H100."]}